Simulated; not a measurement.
{"material": "amorphous Si₇₇H₁₂N₁₁ at 2.346 g/cm³", "nominal_atomic_percent": {"H": 12.0, "N": 11.0, "Si": 77.0}, "how_its_cells_were_made": "Learned potentials (NEPs) cooled 6 melts of about 109 atoms (starting temperature 2600 to 3100 K) at 5.7 to 26 K/ps, at the stated density. Of several coolings of each, the amorphous one of lowest energy was annealed by the learned potential PET-MAD. The amorphous ones were 4 from NEP89 and 2 from the NEP fitted to PBEsol. VASP, in r²SCAN+rVV10 without spin, then relaxed each glass's atoms at 0 K. Springs hindered gas molecules from forming while it was hot. The density is an input. So fast a quench leaves far more dangling bonds than a real film has, and the composition may really crystallise or unmix.", "cell": "Number 1 of 6. One cell's values scatter about the glass's.", "atoms_in_the_cell": {"H": 14, "N": 12, "Si": 86}, "structure": {"method": "A learned potential's quench, last relaxed in r²SCAN+rVV10 by our DFT code.", "cubic_cell_side_angstrom": 12.251, "positions_angstrom": {"H": [[9.31, 9.77, 6.94], [10.11, 3.56, 3.83], [11.29, 3.52, 5.24], [2.63, 5.42, 2.2], [2.45, 1.94, 2.36], [1.83, 3.49, 4.43], [1.0, 5.15, 4.98], [12.0, 5.85, 3.86], [8.12, 8.75, 8.65], [8.59, 1.05, 9.95], [3.05, 4.49, 4.36], [3.43, 1.11, 4.25], [2.07, 1.95, 4.86], [9.68, 11.99, 8.92]], "N": [[5.36, 0.91, 10.1], [5.9, 0.96, 5.09], [2.22, 7.27, 4.06], [2.96, 11.15, 1.67], [3.6, 7.82, 1.73], [1.34, 2.58, 4.52], [10.55, 4.31, 11.37], [5.45, 0.25, 2.66], [10.61, 9.63, 9.3], [4.8, 6.01, 3.49], [8.44, 9.16, 4.15], [4.91, 3.11, 3.23]], "Si": [[5.38, 8.89, 5.52], [5.22, 12.24, 8.58], [2.46, 11.24, 6.39], [5.9, 6.53, 11.47], [9.6, 0.5, 6.4], [2.93, 5.53, 7.15], [0.68, 2.96, 9.57], [1.58, 6.43, 5.47], [6.16, 1.3, 6.83], [10.04, 3.36, 0.53], [4.5, 2.72, 7.62], [5.29, 12.2, 11.56], [11.91, 9.45, 4.78], [6.85, 10.48, 11.13], [5.44, 8.53, 7.84], [2.63, 6.44, 9.26], [0.15, 2.8, 5.9], [10.68, 3.57, 9.78], [11.22, 5.99, 11.37], [9.44, 6.54, 2.29], [5.11, 3.21, 1.43], [9.21, 7.0, 10.82], [0.28, 6.6, 9.55], [0.43, 11.55, 5.45], [3.61, 3.54, 11.82], [8.58, 1.3, 0.62], [6.65, 4.63, 0.43], [0.9, 9.9, 11.04], [10.15, 12.17, 4.08], [8.38, 6.3, 6.1], [6.64, 10.37, 8.73], [1.36, 3.05, 11.82], [7.36, 5.89, 9.79], [0.14, 12.01, 10.63], [3.09, 11.64, 12.23], [5.17, 4.71, 6.55], [12.16, 9.36, 0.76], [8.92, 11.4, 11.91], [7.28, 10.17, 4.99], [6.56, 6.46, 7.64], [3.16, 9.45, 11.12], [4.55, 4.49, 4.3], [1.41, 10.45, 2.21], [8.19, 7.41, 4.06], [9.9, 9.92, 3.54], [9.51, 8.33, 9.0], [8.24, 2.28, 7.08], [7.67, 4.09, 5.74], [8.29, 10.88, 7.01], [11.71, 5.79, 2.4], [1.13, 0.8, 0.18], [9.95, 9.91, 1.16], [8.61, 1.15, 2.96], [3.11, 0.7, 7.81], [4.98, 2.64, 9.99], [1.84, 8.99, 3.97], [10.31, 11.21, 10.01], [0.39, 7.08, 0.75], [0.13, 12.16, 3.26], [4.37, 10.96, 2.66], [6.83, 12.24, 3.94], [12.22, 8.95, 9.24], [5.09, 8.77, 1.98], [3.33, 8.61, 8.9], [3.67, 10.23, 4.77], [8.62, 3.34, 3.73], [0.02, 7.89, 6.38], [5.86, 7.39, 3.75], [3.71, 5.81, 11.21], [6.16, 1.17, 1.08], [10.28, 6.95, 7.27], [8.75, 8.0, 0.62], [6.52, 8.55, 0.19], [11.82, 0.79, 6.96], [3.27, 6.58, 2.88], [12.19, 3.58, 1.47], [8.48, 4.54, 1.78], [8.66, 2.43, 9.4], [11.34, 5.14, 8.17], [1.0, 1.93, 2.72], [1.57, 9.36, 7.56], [1.1, 4.11, 7.55], [0.99, 0.82, 8.81], [2.73, 7.53, 0.22], [7.03, 3.7, 10.49], [4.8, 1.5, 3.88]]}}, "density": {"method": "It's an input.", "g_per_cm3": 2.35}, "pressure": {"method": "The static pressure at that density, in r²SCAN+rVV10 by our DFT code.", "known_error": "It was within 1.5 GPa of VASP's in 19 films. It depends on the quench, and isn't a prediction of a deposited film's stress.", "gpa": 1.8}, "thermal_conductivity": {"method": "Calculated by the harmonic theory of Allen and Feldman, in r²SCAN+rVV10 without spin, by our plane-wave PAW DFT code. That relaxed the cell's atoms again at its volume, to 0.003 eV/Å, and found its force constants by perturbation theory, at 500 eV and the k-point (¼, ¼, ¼). They were interpolated to 4×4×4 wavevectors, with the long-ranged forces of the Born charges. A mode's diffusivity sums its couplings to the others by the heat flux, and we gave that sum's delta function a Gaussian's standard deviation of 1.2 meV, which is four spacings of the lower half of the modes. The modes have Bose–Einstein statistics, and the structure is frozen at every temperature. Anharmonicity, the long free paths of sound waves, any electrons' heat and a film's interfaces are left out.", "known_error": "It failed its check, and can read far too low. For 17 films of silicon nitride, silicon and carbon at room temperature, it gave a median 0.7 of the measured value, and 0.4 to 1.0 for eight in ten. It told them apart no better than one constant does. Hydrogenated silicon came out at a third of the measured value, and a bulk diamond-like carbon at under a tenth. Three carbon films read 0.8 to 1.5 at room temperature, and 0.4 to 0.9 at 100 K.", "cautions": ["Some of these results are doubtful; see the notes after them."], "at_300_k_w_per_m_k": 0.729, "along_x_y_and_z_at_300_k_w_per_m_k": [0.678, 0.724, 0.784], "by_temperature_w_per_m_k": {"100 K": 0.425, "150 K": 0.565, "200 K": 0.647, "250 K": 0.697, "300 K": 0.729, "400 K": 0.764, "500 K": 0.783, "600 K": 0.793}, "notes_on_the_results": {"cautions": ["In this cell, halving or doubling the Gaussian changes the value at 100 K by 13%."]}}, "dielectric_response": {"method": "Perturbation theory in r²SCAN+rVV10 by our DFT code, on a shifted 2×2×2 mesh, with the ions' part from the harmonic modes at Γ. One soft mode can dominate that part in a cell.", "known_error": "These weren't checked against measurements, and defect levels in a quenched cell's gap can inflate them. In 16 cells the electronic constant was a median 7% above that of a method in VASP, and the static one 11%.", "electronic_dielectric_constant": 13.3, "static_dielectric_constant": 15.7, "mean_born_charges_e": {"H": -0.55, "N": -3.24, "Si": 0.54}}, "run_times": ["r²SCAN+rVV10 relaxation, perturbation theory with a field and Allen–Feldman sums in our DFT code (112 atoms): 1,823 s on 16 vCPUs (AMD EPYC)."]}